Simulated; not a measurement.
{"formula": "Cs2B2S7", "space_group": "C2/c", "property": "refractive index and optical absorption", "method": {"name": "r²SCAN+rVV10 by independent particles, moved to HSE06's gap, without excitons, local fields, phonons or spin–orbit coupling", "program": "dft", "known_error": "In our tests on 54 crystals with direct gaps over 1.2 eV, it missed the refractive index measured below the gap by 3% on average, while Abbe numbers were about a quarter too high, and absorption near the edge was often only half the measured."}, "notes": ["The onsets share the error of HSE06's gap. In our tests on 150 semiconductors to which it gave 1 to 4 eV, HSE06 missed the measured gap by 0.3 eV on average, and was up to about 1 eV too narrow in ionic ones.", "Coordinates of k are in the reciprocal axes of the conventional cell.", "The remaining notes are on the crystal's structure and ground state.", "The gap in r²SCAN+rVV10 is typically 20 to 30% too narrow, by our tests."], "values": {"refractive_index_at_long_wavelengths": 2.01, "electronic_permittivity": 4.06, "refractive_index_at_589_nm": 2.08, "refractive_index_at_589_nm_by_polarisation": {"at 9° from c": 1.96, "along b": 1.98, "nearly perpendicular to the bc plane": 2.28}, "birefringence_at_long_wavelengths": 0.272, "birefringence_at_589_nm": 0.313, "abbe_number": 23, "onset_of_direct_absorption_at_1_per_μm_eV": 3.98, "onset_above_band_gap_eV": 0.11, "onset_of_direct_absorption_at_10_per_μm_eV": 4.56, "direct_absorption_at_589_nm_per_μm": 0, "efficiency_of_an_ideal_solar_cell_0.5_μm_thick_by_direct_absorption_percent": 0.0}, "structure": {"cell": {"a": 15.491, "b": 7.327, "c": 12.464, "beta": 125.09}, "sites": [["Cs", "8f", 0.1054, 0.2429, 0.0207], ["B", "8f", 0.1153, 0.2688, 0.3529], ["S", "4e", 0, 0.4358, 0.25], ["S", "8f", 0.0755, 0.0322, 0.2707], ["S", "8f", 0.1389, 0.2781, 0.5215], ["S", "8f", 0.2257, 0.3745, 0.3493]], "relaxed_in": "r²SCAN+rVV10", "starting_structure": "a guess, made by putting other elements into another crystal's structure, and relaxing or resizing it with learned potentials"}, "ground_state": {"method": "r²SCAN+rVV10", "program": "dft", "energy_above_hull_meV_per_atom": 10, "magnetic_order": "none"}, "notes_on_the_results": {"notes": ["Every transition is moved up by 0.87 eV, which makes the least direct gap 3.94 eV, as in HSE06. The band gap in HSE06 is 3.86 eV, and without phonons nothing is absorbed between the two.", "The transition across r²SCAN+rVV10's least direct gap, at the zone-boundary point k = (1, 0, 0), is forbidden or nearly so: its Kane energy 2|p|²/m is under 0.01 eV. The first transition at that point whose mean Kane energy is 1 eV or more lies 0.68 eV higher.", "The polarisations' onsets lie close together: their spread, from where one reaches 1 per μm to where all do, is 0.04 eV.", "Up to 11 eV, the mean ε₂, smoothed by 0.1 eV, has peaks of 2.8 at 4.7 eV, 5.2 at 6.4 eV and 6.2 at 8.7 eV."]}, "run_times": {"this_property": ["HSE06 single point with band energies (22 atoms, 24 k-points, bands at 6 k-points): 23 s on 32 vCPUs (Intel Xeon).", "r²SCAN+rVV10 single point with independent-particle optics (22 atoms, 32 k-points, 16-point k-mesh for the optics, 170 bands, k·p interpolation between the k-points): 27 s on 16 vCPUs (AMD EPYC).", "r²SCAN+rVV10 single point with independent-particle optics (22 atoms, 32 k-points, 1 k-point for the optics, 46 empty bands): 24 s on 16 vCPUs (AMD EPYC).", "Together these used 26 vCPU-minutes."]}}